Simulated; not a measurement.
{"subject": "Segregation of Zr in place of Al to the Σ3 (111)[1-10] symmetric tilt boundary of IrAl (CsCl type)", "series": ["Guests in place of Al at the Σ3 (111)[1-10] symmetric tilt boundary of IrAl (CsCl type), in which the guest changes", "Zr in place of Al at the grain boundaries of IrAl (CsCl type), in which the boundary changes"], "method": "Plane-wave PAW r²SCAN, at a cutoff of 570 eV, with no spin–orbit coupling, zero-point energy or entropy. The periodic cell has 128 sites and one guest for every 0.62 nm² of the boundary, 8.5 Å from its images. Its size is fixed, and its second boundary, whose atoms are held, is 14.5 Å away. The learned potential PET-MAD proposed forms at the boundary from 20 starts. r²SCAN relaxed 2 of those forms, mostly the likeliest to be lowest. The perfect crystal, in a cell of 128 sites, was searched likewise. Throughout, the perfect crystal included, the guest replaces one Al atom. It may prefer another sort of site, which isn't compared here. A guest beside a vacancy wasn't tried, and a large one may lie lower there. Relaxations ran to 0.015 eV/Å, looser than the program's default, on 6 k-points with a Gaussian smearing of 0.25 eV. Each energy is a single point on 32 k-points, at a smearing of 0.15 eV, with a search for lower electronic states, extrapolated to no smearing. In those the program solves a few k-points and interpolates to the rest, which isn't its default, and the search's trials take a coarser mesh. The other cells' meshes are about as dense. The other methods are such single points on r²SCAN's lowest structures, scaled to their own volume of IrAl: PBEsol (330 eV, lengths × 0.9984) and RPBE (330 eV, lengths × 1.0128). Neighbours are an element's atoms up to 1.25 times as far as its nearest. A segregation energy is a form's energy less that of the guest's lowest form in the perfect crystal, so a negative one means that the boundary binds it. Whether the guest would dissolve or precipitate isn't tested.", "known_errors": "In our tests on 6 cases in conducting compounds, twice the area moved the lowest segregation energy by 0.03 eV on average (3% of the mean size, and at most 0.05 eV), and the change in the work of separation by 0.02 eV on average (2% of the mean size, and at most 0.03 eV). Harder searches on other potentials found a form over 0.05 eV lower, in the bulk or at the boundary, in 1 of 20 random cases, and on the faces in 1 of 20. The wider cells were of NiAl, RuAl and TiN, the searches were in those, ZrN and TaN, and neither had a silicide or an antisite. Perfect IrAl is barely stable against vacancies, and in r²SCAN slightly unstable. ", "lab_check": "Too few measurements could be compared to pass or fail our segregation energies in conducting compounds. Against the only one, a loosely measured free energy in NiAl, r²SCAN bound the guest too strongly, by 438% of the measured size.", "clean_boundary": {"method": "r²SCAN", "crystal": "CsCl type", "sigma": 3, "disorientation_deg": 60.0, "energy_J_m2": 1.556, "excess_volume_A": 0.63, "work_of_separation_J_m2": 3.53, "roomiest_hole_radius_A": 2.11, "roomiest_hole_radius_in_the_bulk_A": 1.67, "repeat_in_coincidence_cells": 1, "found_by": "A search of 949 trials on interatomic potentials, ranked by the learned PET-MAD, varied the grains' slide, the boundary's number of atoms and its repeat, at the crystal's composition. r²SCAN relaxed the lowest candidates, and this is the lowest of those that ended soundly, or the simplest that ties with it."}, "in_the_perfect_crystal": [{"form": "in place of Al", "r²SCAN": {"site_without_the_guest": {"neighbours": "8 Ir at a mean 2.59 Å and 6 Al at a mean 2.99 Å", "Voronoi_volume_A3": 13.4}, "guest_to_neighbours_A": {"Ir": [2.66, 2.66, 2.67, 2.67, 2.67, 2.67, 2.67, 2.67], "Al": [3.03, 3.03, 3.03, 3.03, 3.03, 3.03]}, "guest_Voronoi_volume_A3": 14.4, "largest_move_of_the_host_A": 0.07, "guest_Bader_charge_e": 1.77}}], "at_the_boundary": [{"form": "in place of Al, on the plane (the roomiest site)", "such_places_per_nm2": 6.44, "r²SCAN": {"site_without_the_guest": {"neighbours": "8 Ir at a mean 2.81 Å and 6 Al at a mean 3.13 Å", "Voronoi_volume_A3": 17.4}, "guest_to_neighbours_A": {"Ir": [2.8, 2.8, 2.8, 2.8, 2.8, 2.8, 2.98, 2.98], "Al": [3.16, 3.16, 3.16, 3.16, 3.16, 3.16]}, "guest_Voronoi_volume_A3": 18.0, "largest_move_of_the_host_A": 0.05, "guest_Bader_charge_e": 1.85, "segregation_energy_eV": -2.49}}, {"form": "in place of Al, 2.0 Å from the plane (the tightest site)", "such_places_per_nm2": 12.88, "r²SCAN": {"site_without_the_guest": {"neighbours": "7 Ir at a mean 2.61 Å and 6 Al at a mean 3.09 Å", "Voronoi_volume_A3": 15.2}, "guest_to_neighbours_A": {"Ir": [2.63, 2.63, 2.63, 2.77, 2.77, 2.77, 2.91], "Al": [3.14, 3.14, 3.14, 3.19, 3.19, 3.19, 3.74]}, "guest_Voronoi_volume_A3": 17.0, "largest_move_of_the_host_A": 0.15, "guest_Bader_charge_e": 1.8, "segregation_energy_eV": -1.31}}], "lowest_form": {"segregation_energy_eV": {"r²SCAN": -2.49, "PBEsol": -2.24, "RPBE": -2.13}, "agreement": "The methods agree on the sign. In r²SCAN, PBEsol and RPBE the boundary binds the guest. They span 0.36 eV, or 14% of the largest."}, "cohesion": {"method": "The cell is parted at the weakest cut that was found for the clean boundary (others may be as weak) by 13 Å of vacuum, with a dipole correction, and relaxed. The change in the work of separation is the guest's energy on the faces less that in its lowest form at the boundary (Rice and Wang's measure), so a positive one strengthens it and a negative one embrittles it. This is ideal brittle parting, with no plasticity, and it matters only as far as the guest gathers there. r²SCAN relaxed 3 of the potential's forms on the faces.", "lab_check": "Too few measurements could be compared to pass or fail our changes to cohesion in conducting compounds. r²SCAN had the right sign for 0 of 2 guests that mechanical tests find to strengthen NiAl's boundaries, or for 2 of 2 with the guest left where the cut finds it. No other compound was checked.", "doubts": ["Some of these results are doubtful; see the notes after them."], "with_the_guest_in_its_lowest_form_on_or_just_under_either_face": {"form": "in place of Al, 0.3 Å beyond the outermost plane of a face that ends in Al", "r²SCAN": {"site_without_the_guest": {"neighbours": "4 Ir at a mean 2.59 Å and 3 Al at a mean 2.85 Å"}, "guest_to_neighbours_A": {"Ir": [2.68, 2.68, 2.68, 2.79], "Al": [3.03, 3.03, 3.03]}, "largest_move_of_the_host_A": 0.08, "guest_Bader_charge_e": 1.7, "change_in_work_function_eV": -1.0, "segregation_energy_eV": -1.65}, "change_in_work_of_separation_eV_per_guest": {"r²SCAN": 0.84, "PBEsol": 0.9, "RPBE": 0.83}, "at_this_coverage": {"r²SCAN": {"J_m2": 0.22, "percent_of_the_clean_work": 6.1}}, "agreement": "The methods agree on the sign. In r²SCAN, PBEsol and RPBE it raises the work of separation of the boundary. They span 0.07 eV, or 8% of the largest."}, "with_the_guest_left_where_that_cut_finds_it": "the same form", "notes_on_the_results": {"doubts": ["So its faces are metastable, and the value of a guest that disturbs them is unsure by up to about 0.3 eV."]}}, "structure": {"about": "The lowest form at the boundary, relaxed in r²SCAN, in Å, from the guest outwards. The boundary is normal to z.", "cell": [[8.467, 0.0, 0.0], [4.234, 7.333, 0.0], [0.0, 0.0, 28.918]], "atoms": "Zr 0.00 0.00 0.00; Ir -2.15 1.24 1.31; Ir 0.00 -2.48 -1.31; Ir 2.15 1.24 -1.31; Ir 2.15 1.24 1.31; Ir 0.00 -2.48 1.31; Ir -2.15 1.24 -1.31; Ir 0.00 0.00 -2.98; Ir 0.00 0.00 2.98; Al -2.12 -1.23 1.99; Al -2.12 -1.23 -1.99; Al 2.12 -1.23 -1.99; Al 0.00 2.45 1.99; Al 0.00 2.45 -1.99; Al 2.13 -1.23 1.99; Al 2.15 3.65 0.00; Al 4.24 0.03 0.00; Al -2.11 1.22 3.81; Al 0.00 -2.44 -3.81; Al 2.11 1.22 -3.81; Al 0.00 -2.44 3.81; Al 2.12 1.22 3.81; Al -2.11 1.22 -3.81; Ir -4.23 -2.44 1.28; Ir -4.23 -2.44 -1.28; Ir -4.23 0.00 2.99; Ir -2.12 -3.66 2.99; Ir -2.12 -3.66 -2.99; Ir -4.23 0.00 -2.99; Ir -2.11 -1.22 4.68; Ir 2.11 -1.22 -4.68; Ir 0.00 2.44 4.68; Ir -2.11 -1.22 -4.68; Ir 0.00 2.44 -4.68; Ir 2.12 -1.22 4.68; Al 4.23 2.44 -2.01; Al 4.23 2.44 2.01; Al 0.00 0.00 5.52; Al 0.00 0.00 -5.52; Al -4.23 -2.44 3.79; Al -4.23 -2.44 -3.79; Ir 4.23 2.44 -4.68; Ir 4.23 2.44 4.68; Ir 2.12 1.22 -6.39; Ir 2.12 1.22 6.39; Ir -2.12 1.22 6.39; Ir 0.00 -2.45 -6.39; Ir 0.00 -2.45 6.39; Ir -2.12 1.22 -6.39; Al 4.23 0.00 -5.51; Al 2.12 -3.67 -5.51; Al -4.23 0.00 5.51; Al -2.12 -3.67 5.51; Al -2.12 -3.67 -5.51; Al 6.33 3.65 0.00; Al 0.00 2.44 7.24; Al 2.12 -1.22 -7.24; Al 0.00 2.44 -7.24; Al 2.12 -1.22 7.24; Al -2.12 -1.22 7.24; Al -2.12 -1.22 -7.24; Ir -6.35 -3.66 2.99; Ir -6.35 -3.66 -2.99; Ir -4.23 -2.44 6.39; Ir -4.23 -2.44 -6.39; Ir 0.00 0.00 8.10; Ir 0.00 0.00 -8.10; Al 4.23 2.44 -7.25; Al 4.23 2.44 7.25; Ir 4.23 0.00 -8.09; Ir 2.12 3.67 8.09; Ir 2.11 3.67 -8.09; Ir 4.23 0.00 8.09; Al -6.35 -3.67 5.51; Al 2.11 1.22 -8.98; Al 2.12 1.22 8.98; Al -2.12 1.22 8.98; Al 0.00 -2.45 -8.98; Al 0.00 -2.45 8.98; Al -2.12 1.22 -8.98; Ir 2.11 -1.22 -9.81; Ir 0.00 2.44 9.81; Ir 2.11 -1.22 9.81; Ir 0.00 2.44 -9.81; Ir -2.12 -1.22 -9.81; Ir -2.12 -1.22 9.81; Al -4.24 -2.45 8.98; Al -4.24 -2.45 -8.98; Al 0.00 0.00 -10.68; Al 0.00 0.00 10.68; Ir 6.35 3.67 -8.09; Ir 6.35 3.67 8.09; Ir 4.23 2.44 -9.81; Ir 4.23 2.44 9.81; Al 4.23 0.00 -10.68; Al 2.11 3.66 -10.68; Al 2.11 3.66 10.68; Al 4.23 0.00 10.68; Ir 2.11 1.22 -11.50; Ir 2.11 1.22 11.50; Ir 0.00 -2.45 -11.50; Ir 0.00 -2.45 11.50; Ir -2.12 1.22 -11.50; Ir -2.12 1.22 11.50; Ir -4.24 -2.45 11.50; Ir -4.24 -2.45 -11.50; Al 2.11 -1.22 12.50; Al 0.00 2.44 12.50; Al 2.11 -1.22 -12.50; Al 0.00 2.44 -12.50; Al -2.12 -1.22 12.50; Al -2.12 -1.22 -12.50; Al 6.35 3.66 -10.68; Al 6.35 3.66 10.68; Ir 0.00 0.00 -13.17; Ir 0.00 0.00 13.17; Al 4.23 2.44 12.50; Al 4.23 2.44 -12.50; Ir 2.11 3.66 -13.17; Ir 4.23 0.00 -13.17; Ir 2.11 3.66 13.17; Ir 4.23 0.00 13.17; Al 2.11 1.22 14.46; Al -2.12 1.22 14.46; Al 0.00 -2.45 14.46; Ir 6.35 3.66 -13.17; Ir 6.35 3.66 13.17; Al -4.24 -2.45 14.46"}, "run_times": ["relaxations with the learned potential PET-MAD, which propose the guest's sites, 3 runs (128 atoms): 65 to 78 s each on 16 vCPUs (AMD EPYC).", "r²SCAN relaxation, 6 runs (128 atoms): 139 to 417 s each on 8 vCPUs (AMD EPYC, AMD EPYC 9755, Intel Xeon 6975P-C).", "r²SCAN single point, with a search for lower electronic states, in the DFT code, 2 runs (128 atoms): 34 to 38 s each on one H200.", "r²SCAN single point, with a search for lower electronic states, in the DFT code, 5 runs (128 atoms): 41 to 66 s each on one H100.", "PBEsol stresses of the perfect crystal, for its lattice, in the DFT code (2 atoms): 8 s on 16 vCPUs (AMD EPYC).", "PBEsol single point, with a search for lower electronic states, in the DFT code, 4 runs (128 atoms): 17 to 24 s each on one H100.", "PBEsol single point, with a search for lower electronic states, in the DFT code, 2 runs (128 atoms): 16 to 23 s each on one H200.", "RPBE stresses of the perfect crystal, for its lattice, in the DFT code (2 atoms): 8 s on 16 vCPUs (AMD EPYC).", "RPBE single point, with a search for lower electronic states, in the DFT code, 4 runs (128 atoms): 17 to 23 s each on one H100.", "RPBE single point, with a search for lower electronic states, in the DFT code, 2 runs (128 atoms): 22 to 29 s each on one H200.", "r²SCAN relaxation, 5 runs (128 atoms): 13 to 20 s each on one H100."]}